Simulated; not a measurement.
{"formula": "Sr3AgO4", "space_group": "P4/mmm", "property": "altermagnetism and spin splitting", "method": {"name": "r²SCAN", "program": "our DFT code", "known_error": "Its classing of a given order agreed with a second analysis for all 137 antiferromagnets in our tests, so it is as sure as the calculated order and structure."}, "notes": ["These values belong to the calculated collinear order, which may well not be the real one, and another order would have others.", "The remaining notes are on the crystal's structure and ground state.", "Without a U, r²SCAN can turn an insulating oxide or halide with moments into a metal.", "r²SCAN can give a metal moments that are too large, or that the real one lacks, and can choose the wrong order."], "caution": "The crystal's structure or ground state is in some doubt; see the notes after the results.", "structure": {"cell": {"a": 3.603, "c": 9.933}, "sites": [["Ag", "1a", 0, 0, 0], ["Sr", "1b", 0, 0, 0.5], ["Sr", "2h", 0.5, 0.5, 0.2355], ["O", "1c", 0.5, 0.5, 0], ["O", "1d", 0.5, 0.5, 0.5], ["O", "2g", 0, 0, 0.238]], "relaxed_in": "r²SCAN", "starting_structure": "a calculated one from the Alexandria database"}, "values": {"is_altermagnet": false, "largest_spin_moment_within_a_sphere_μB": 0.43}, "ground_state": {"method": "r²SCAN", "program": "our DFT code", "energy_above_hull_meV_per_atom": 98, "magnetic_order": "antiferromagnetic", "kind_of_order_is_decided_in_this_method": false}, "repeats": [{"of": "an analysis of altermagnetism", "report": ["VASP calculated it again in r²SCAN, from its magnetic order and with no atom moved. The largest moment in an atom's sphere is 0.43 μB, where it was 0.43.", "Spin symmetry: it isn't an altermagnet, since a translation takes one spin's atoms to the other's, which makes the two spins' bands the same at every k-point. None of the orders that the ground state searched is one.", "VASP made no search of its own for magnetic orders."], "run_times": {"this_calculation": ["VASP, r²SCAN single point (16 atoms, 25 k-points, spin-polarised, light settings): 3.0 min on 4 vCPUs (Intel Xeon).", "VASP, r²SCAN single point (16 atoms, 196 k-points, spin-polarised): 8.8 min on 16 vCPUs (AMD EPYC).", "Together these used 2.5 vCPU-hours."]}}], "notes_on_the_results": {"notes": ["In the calculated order, spins are parallel out to 8.06 Å, and opposed in all of the Ag–Ag pairs at 9.93 Å and in none at 10.19 Å. The real crystal's pattern can be another.", "It isn't an altermagnet, since a translation takes one spin's atoms to the other's, which makes the two spins' bands the same at every k-point. None of the orders that were searched is one.", "The remaining notes are on the crystal's structure and ground state.", "The magnetic order is undecided, since the lowest states are too close to rank with confidence.", "Its largest moments lie on anions, and r²SCAN could have missed a gap that needs a distortion, or an order of the orbitals or charges."]}}